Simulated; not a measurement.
{"formula": "Ag4Zn5Al2", "space_group": "P2/m", "property": "Bader charges", "method": {"name": "r²SCAN, with Bader's analysis of the density", "program": "our DFT code", "known_error": "In our tests on over 100 crystals, our DFT code's and VASP's mean charges of an element differed by 0.01 e in the median, and by about 0.3 e at most, in perchlorates, where our DFT code's match a calculation with all the electrons."}, "notes": ["Sites are numbered by element in the order of the structure's list, and are given only where an element's atoms differ by 0.05 e or more.", "A Bader charge is not an oxidation state: in a salt it's usually smaller, and in an alloy it also counts how the atoms share the space.", "Our own script averages the atoms' charges, and gives any maximum of the density on a bond between two like atoms of a non-metal or metalloid to those atoms.", "Electrons between the atoms, as in an electride, count as an atom's unless the density has a maximum there."], "structure": {"cell": {"a": 6.749, "b": 2.872, "c": 9.033, "beta": 93.99}, "sites": [["Ag", "2m", 0.214, 0, 0.5513], ["Ag", "2m", 0.3373, 0, 0.1074], ["Zn", "1b", 0, 0.5, 0], ["Zn", "2n", 0.0531, 0.5, 0.2889], ["Zn", "2n", 0.2962, 0.5, 0.8415], ["Al", "2n", 0.4387, 0.5, 0.3567]], "relaxed_in": "r²SCAN", "starting_structure": "a calculated one from the Alexandria database"}, "values": {"mean_charges_e": {"Ag": -0.46, "Zn": 0.05, "Al": 0.79}, "charges_of_unlike_sites_e": {"Ag1": -0.49, "Ag2": -0.43, "Zn1": 0.1, "Zn2": 0.04, "Zn3": 0.05}, "mean_basin_volumes_Å3": {"Ag": 18.9, "Zn": 15.0, "Al": 12.1}}, "ground_state": {"method": "r²SCAN", "program": "our DFT code", "energy_above_hull_meV_per_atom": 70, "magnetic_order": "none"}, "run_times": {"this_property": ["Our DFT code, r²SCAN single point with Bader charges (11 atoms, 540 k-points): 14 s on 16 vCPUs (AMD EPYC)."]}}